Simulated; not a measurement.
{"formula": "Sr5P3", "space_group": "P6_3/mcm", "property": "orbital make-up of the electronic states", "method": {"name": "r²SCAN+rVV10, with Löwdin's projections of the states", "program": "our DFT code", "known_error": "In our tests on 61 crystals, our DFT code and VASP agreed within 0.05 eV on a centre and 1 point on a share nine times in ten, but another choice of orbitals often changes a share by 10 to 60% of itself, and typically moves a centre by 0.1 eV, or by 0.3 for an early metal's d and 0.7 for a metal's p."}, "notes": ["Our DFT code projects the states on free atoms' orbitals, made orthogonal by Löwdin's method, and our own script averages over energy, so counts and shares are approximate.", "A shell's centre is the mean energy of the middle 80% of its filled states, over all its element's atoms, and its marks are the means around their 10% and 90% points. Its count includes its share of the bonds, so a formally empty shell has one too.", "Energies are from the valence-band top, and states are counted down to −17 eV. A shell may have gaps between its marks, so its centre is a mean and needn't be a level. Weight in a distant band can pull a mark far out, and the centre too.", "The shares of the highest filled and the lowest empty state are means over any states that are degenerate with them. Those within 0.3 eV can differ, since a flatter band nearby can outweigh that state.", "The rest of the states lies in shells that aren't named, such as most elements' outer s, or in no orbital, as between the atoms. Most metals' empty p shells aren't projected on, so their neighbours' counts and shares take in part of that weight.", "The empty d shell of Sr is projected on for the shares, and not for the counts.", "The d shell of Sr is wide enough to take in part of the neighbours' states, so its weight in the filled states can be too high.", "The remaining notes are on the crystal's structure and ground state.", "r²SCAN+rVV10 can choose the wrong magnetic order, or give one to a crystal that really has none."], "caution": "The crystal's structure or ground state is in some doubt; see the notes after the results.", "structure": {"cell": {"a": 8.774, "c": 7.097}, "sites": [["Sr", "4d", "1/3", "2/3", 0], ["Sr", "6g", 0.2562, 0, 0.25], ["P", "6g", 0.609, 0, 0.25]], "relaxed_in": "r²SCAN+rVV10", "starting_structure": "a calculated one, made by putting other elements into a structure from the Materials Project or the Crystallography Open Database and relaxing it with the learned potential PET-OMat"}, "values": {"filled_shells": {"P 3p": {"electrons_per_atom": 4.9, "centre_eV": -2.01, "lower_mark_eV": -3.0, "upper_mark_eV": -1.3}}, "shares_within_0.3_eV_of_the_valence_band_top_percent": {"Sr 4d": 69, "P 3p": 15, "the rest": 16}, "shares_within_0.3_eV_of_the_conduction_band_bottom_percent": {"Sr 4d": 63, "P 3p": 9, "the rest": 29}, "shares_of_the_highest_filled_state_percent": {"Sr 4d": 67, "P 3p": 17, "the rest": 16}, "shares_of_the_lowest_empty_state_percent": {"Sr 4d": 65, "P 3p": 5, "the rest": 30}}, "ground_state": {"method": "r²SCAN+rVV10", "program": "our DFT code", "energy_above_hull_meV_per_atom": 0, "magnetic_order": "antiferromagnetic", "kind_of_order_is_decided_in_this_method": false}, "notes_on_the_results": {"notes": ["The remaining notes are on the crystal's structure and ground state.", "Learned potentials relaxed some other structures of this formula and put them higher, and DFT didn't calculate them, so one may still be lower.", "Each spin is spread over several atoms or lies between them. The spin density's absolute value adds up to 0.88 μB per formula unit, and the moments within atomic spheres, without their signs, to 0.10. The state that counts as parallel spins has a net moment of 0.98 μB per formula unit.", "In a separate calculation, with parallel spins, its atoms moved to a distorted structure that may lie as low as this state or lower, so the crystal may distort."]}, "run_times": {"this_property": ["Our DFT code, r²SCAN+rVV10 single point with density of states, 2 runs (32 atoms, 4×4×4 k-mesh, 8×8×8 k-mesh for the density of states, spin-polarised): 17 to 27 min each on 16 vCPUs (Intel Xeon).", "Of these, the runs added for the analysis of the shells (methods run: r²SCAN+rVV10) used 4.7 vCPU-hours.", "A calculation may also rest on runs that weren't added for it."]}}